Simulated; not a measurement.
{"step": "IrF6* → IrF5* + F*", "covered_by": "F*, 8 in the cell, or 5.1 a nm²", "face": "IrSi(011)", "about": "Part of a network of reactions for the thermal atomic layer deposition of IrSi on itself. The slab was cut from the crystal at rev-vdW-DF2's lattice (a = 5.556, b = 3.295, c = 6.265 Å), and is 7.4 Å thick, with its lowest 50% of atoms held and Si outermost. In rev-vdW-DF2 it had the lowest surface energy, by only 1 to 3%, of 38 endings of 9 low-index faces that aren't polar, each in its smallest cell, at chemical potentials midway between those of the film's equilibria with its two neighbouring solids. In rev-vdW-DF2's tests of this slab with Cl, CO and an adatom, a finer k-mesh than the energies' moved an energy of adsorption by up to 0.03 eV (1.6%), and more held layers by 0.07 eV (4.1%), where the percentages are of those energies' mean size.", "method": "Plane-wave PAW DFT in our DFT code. rev-vdW-DF2 made the structures and vibrations, from starts that learned potentials proposed, and r²SCAN+rVV10, optB88-vdW and RPBE are single points on those structures. optB88-vdW is close kin to rev-vdW-DF2, so their agreement shows little. RPBE has no dispersion, so it binds large fragments too weakly, to the slab and to each other. A star marks what is adsorbed. Energies are electronic, with no zero-point energy unless they say so. PET-MAD ran with D3 dispersion. The slab is Ir48Si48, with its lowest 48 atoms held, in a cell of 1.57 nm² by 25 Å, with a dipole correction. Its k-mesh is 2×2 shifted for structures and 2×2 shifted for energies, which are extrapolated from a Gaussian smearing of 0.2 eV. Each energy had a search for lower electronic states. rev-vdW-DF2's also tested for a magnet, and the other methods have spin only where it found one. In a bond or a structure the slab's atoms are marked (s) and the layer's (l), and z is from the slab's highest atom under the layer alone. Atoms count as bonded within 1.22 times the sum of their covalent radii plus 0.1 Å, and hollows of different stacking aren't told apart. Wavenumbers are with the slab held still, so by the reduced mass the stretch of a bond to one of its atoms is too low, by up to about half where that atom is much the lighter. The layer is held still too, so the stretch of a heavy atom's bond to one of its light atoms can be several times too low. The layer's copies are spectators, and whatever the equation names is added to them. Every structure has that same count, which stay whole on the slab but are arranged anew, and its energy is taken against the layer alone, as its own search arranged it, which needn't be the lowest way. What is added can squeeze the spectators into the rest of a small cell, which can cost more than on a wide face at this coverage. Only a metal atom that is added, bare or in a complex, may bond to spectators, and not if one of its ligands is their like. Any other bond to one counts as another species, and so as another step. Whether such a layer would form, or last at a process's temperature, isn't tested here. Each reactant and product is at its lowest found, in a cell of its own with the whole layer. But IrF6* was sought by landing the free molecule, so a lower form may lie behind a barrier. A path may pass through such a form, and the values still count from the given one.", "the_layer_alone_in_rev-vdW-DF2": {"copies_by_their_bonds": {"F to 1 Si": 8}}, "search": "The learned potential PET-MAD began 18 scans and 40 guesses with the bonds half made, tried tops in 96 further arrangements of the spectators, and refined the lowest.", "known_errors": ["Against 15 barriers of small molecules on Ru, Rh, Ir and NiAl, derived from measurements (three are those of functionals that match molecular beams, one of them RPBE), the mean absolute error was 0.41 eV (46% of the mean size) in rev-vdW-DF2, 0.50 (55%) in r²SCAN+rVV10, 0.35 (39%) in optB88-vdW and 0.16 (18%) in RPBE. On average rev-vdW-DF2 put the 7 from the gas 0.56 eV (77%) too low, the 5 splittings on the surface 0.29 eV (31%) too low and the 3 recombinations 0.28 eV (22%) too high. In rev-vdW-DF2, 29 differences between them of over 0.2 eV (0.87 on average) were 58% off, and 86% had the right sign. So rev-vdW-DF2 missed our pass mark (0.2 eV and 25%, with differences under 50% off and 85% right in sign). RPBE met it. Trends between faces are barely tested. No measured case had a halogen, a precursor or a large ligand, or was on Mo or a silicide.", "In all 26 whole reactions that were checked against tabulated enthalpies (of metal halides, carbonyls and RuO₄), all four methods put the way from the gaseous precursor to the film too far uphill, by a mean 1.6 to 1.9 eV a molecule (47% to 57% of the mean size). Their spread doesn't show this error, and how it's shared among the steps is unknown.", "That check is of clean faces. Among spectators only two values were checked, water's binding among O on Ru and CO's barrier to burning among O on Rh (with 0.44 of a layer, against the measured 0.5), and the mean absolute error was 0.18 eV (20% of the mean size) in rev-vdW-DF2, 0.33 (37%) in r²SCAN+rVV10, 0.18 (21%) in optB88-vdW and 0.27 (30%) in RPBE. These are too few for a pass.", "A lower arrangement may exist. A fragment that is no step's reactant has seldom had such a start.", "Of 161 random states and tops on covered faces, a search twice as long from another seed found one lower by over 0.1 eV for 29 (18%), by 1.12 eV at most, and only a higher one for 25. It found one for 1 of the 2 that had none.", "In 14 random cases with no spin in the narrower cells, VASP's r²SCAN+rVV10 gave the saddles' heights over their two ends within 0.008 eV of this program's on average (1.0% of their mean size), and 0.04 eV at worst."], "outcome": "Its barrier is unknown, which doesn't show that the step is slow. At the top that was found, a spectator had reacted or been pushed off, or an atom of the slab had left its site. That may mean that the layer leaves it no room or reacts with it, or only that the search failed.", "doubts": ["Some of these results are doubtful; see the notes after them."], "notes_on_the_results": {"doubts": ["In rev-vdW-DF2 4 of 6 starts of IrF6* didn't stay as they were. The lowest of those moved an atom of the surface by 1.8 Å, 0.10 eV below the given state, which may be short-lived.", "On PET-MAD 21 of 112 starts of IrF6* on the clean face broke up, so it may split as it lands. Its state is only the lowest that stayed whole.", "F*, with the layer, moves an atom of the slab by about 0.96 Å, so it doesn't simply lie on the face as that was cut.", "In rev-vdW-DF2 1 of 4 starts of F* didn't stay as they were. The lowest of those moved an atom of the surface by 1.8 Å, 0.23 eV below the given state, which may be short-lived."]}, "run_times": ["a search for a fragment's layers with the learned potential PET-MAD (120 atoms): 2,787 s on 16 vCPUs (AMD EPYC).", "anneals by molecular dynamics, and relaxations with a learned potential, and not DFT (104 atoms): 129 s on one shared H100.", "relaxations with a learned potential, and not DFT (104 atoms): 2 s on one shared H100.", "rev-vdW-DF2 relaxation of a slab in our DFT code (104 atoms): 118 s on 16 vCPUs (AMD EPYC).", "rev-vdW-DF2 single point on a slab in our DFT code, with a search for lower electronic states, 4 runs (104 to 111 atoms): 55 to 395 s each on 16 vCPUs (AMD EPYC, Intel Xeon).", "a search for a fragment's poses with the learned potential PET-MAD (103 atoms): 620 s on 16 vCPUs (AMD EPYC).", "a search for a step's saddles with the learned potential PET-MAD, 2 runs (103 to 111 atoms): 1,423 to 1,528 s each on 16 vCPUs (AMD EPYC).", "a search for a fragment's poses among spectators with the learned potential PET-MAD (111 atoms): 482 s on 16 vCPUs (Intel Xeon).", "rev-vdW-DF2 search for a saddle and its ends in our DFT code, with the learned potential PET-MAD choosing the steps (111 atoms): 2,375 s on 16 vCPUs (Intel Xeon).", "r²SCAN+rVV10 single point on a slab in our DFT code, with a search for lower electronic states, 2 runs (104 to 111 atoms): 221 to 227 s each on 16 vCPUs (AMD EPYC, Intel Xeon).", "optB88-vdW single point on a slab in our DFT code, with a search for lower electronic states, 2 runs (104 to 111 atoms): 46 to 58 s each on 16 vCPUs (AMD EPYC).", "RPBE single point on a slab in our DFT code, with a search for lower electronic states, 2 runs (104 to 111 atoms): 31 to 82 s each on 16 vCPUs (AMD EPYC, Intel Xeon).", "rev-vdW-DF2 force constants of an adsorbate by finite differences in our DFT code, 2 runs (111 atoms): 368 to 494 s each on 16 vCPUs (AMD EPYC)."]}